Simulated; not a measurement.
{"formula": "TlCuSc2S4", "space_group": "Cmcm", "property": "relaxed structure and formation energy", "method": {"name": "r²SCAN", "program": "our DFT code", "known_error": "On compounds other than oxides and halides in our tests, it missed measured formation enthalpies by 0.06 eV per atom and volumes by 1.6% on average. Its competing phases and elements may have used any of our builds. Put on one zero, their energies agreed within 0.13 meV per atom in nine of ten, but about one magnetic run in fifty ended in another state."}, "notes": ["A learned potential took the relaxation's first steps, and DFT finished it. No distortion of lower symmetry was looked for, except any that an order of spins or orbitals brings, so the crystal may be unstable against one.", "The values with spin–orbit coupling rest on a further run, with no atom moved. All the others leave it out. In our tests on six compounds, our DFT code and VASP differed by 0.01 eV per atom on average in the coupling's effect on the formation energy.", "The hull is built from a list of measured and predicted phases of these elements, in the same method. Most of those were relaxed by a learned potential and then loosely by DFT, which in a few left the potential's cell as it was.", "In our tests the cohesive energies of 22 transition metals missed by 0.4 eV per atom on average, and a compound carries its elements' errors in proportion.", "Without spin–orbit coupling, which lowers free atoms of Tl, Pb, Bi and Po, the cohesive energy is too high.", "A label such as S1 counts that element's sites, in the structure's order.", "Our list of phases has no other structure of this formula, so none was compared.", "r²SCAN puts Cu's and Ag's filled d levels too high, so such a compound's gap is typically 0.6 to 1.1 eV too narrow, and can close."], "caution": "Some of these results are doubtful; see the notes after them.", "values": {"formation_energy_eV_per_atom": -1.521, "energy_above_hull_meV_per_atom": 24, "cohesive_energy_eV_per_atom": 4.75, "band_gap_eV": 0.68, "gap_is_direct": false, "least_direct_gap_eV": 0.89, "density_g_per_cm3": 4.92, "volume_Å3_per_atom": 20.49, "magnetic_order": "none", "formation_energy_with_spin_orbit_eV_per_atom": -1.501, "band_gap_with_spin_orbit_eV": 0.67, "least_direct_gap_with_spin_orbit_eV": 0.88, "dimensions_of_bonding": 3, "is_polar": false, "nearest_neighbours_Å": {"Cu–S": 2.27, "Sc–S": 2.56, "Tl–S": 3.03}, "neighbours": {"Tl": "8 S (2 at 3.03, 4 at 3.21 and 2 at 3.62 Å) and 2 Cu at 3.44 Å [1 more S at 4.16 Å]", "Cu": "4 S (2 at 2.27 and 2 at 2.28 Å), 4 Sc at 3.15 Å and 2 Tl at 3.44 Å [CuS₄ tetrahedron, angles 107 to 118°]", "Sc": "6 S at 2.56 to 2.70 Å and 2 Cu at 3.15 Å [ScS₆ octahedron, angles 80 to 96°]", "S1": "4 Sc at 2.70 Å and 2 Tl at 3.62 Å", "S2": "2 Cu at 2.28 Å (111° apart), 2 Sc at 2.60 Å and 2 Tl at 3.03 Å", "S3": "1 Cu at 2.27 Å, 3 Sc (2 at 2.56 and 1 at 2.63 Å) and 2 Tl at 3.21 Å"}, "shortest_distances_of_other_pairs_Å": {"Tl–Tl": 3.78, "Cu–Cu": 3.78, "Sc–Sc": 3.78}, "lowest_mixture_of_other_formulas": [{"formula": "TlCu3Sc2S5", "space_group": "Cmcm", "share_of_atoms": 0.458, "formation_energy_eV_per_atom": -1.207, "structure_is_from": "the Materials Project"}, {"formula": "TlSc3S5", "space_group": "Pnma", "share_of_atoms": 0.375, "formation_energy_eV_per_atom": -1.936, "structure_is_by_analogy": true}, {"formula": "TlScS2", "space_group": "P6_3/mmc", "share_of_atoms": 0.167, "formation_energy_eV_per_atom": -1.594, "structure_is_from": "the Materials Project"}], "energy_above_that_mixture_meV_per_atom": 24}, "structure": {"cell": {"a": 3.776, "b": 13.07, "c": 13.286}, "sites": [["Tl", "4c", 0, 0.1105, 0.25], ["Cu", "4c", 0, 0.8305, 0.25], ["Sc", "8f", 0, 0.3675, 0.0638], ["S", "4a", 0, 0, 0], ["S", "4c", 0, 0.4289, 0.25], ["S", "8f", 0, 0.2589, 0.6032]], "relaxed_in": "r²SCAN", "before_relaxation": {"source": "a calculated one from the Alexandria database", "space_group": "Cmcm", "cell": {"a": 3.785, "b": 13.158, "c": 13.343}, "sites": [["Tl", "4c", 0, 0.1126, 0.25], ["Cu", "4c", 0, 0.8309, 0.25], ["Sc", "8f", 0, 0.3685, 0.0646], ["S", "4a", 0, 0, 0], ["S", "4c", 0, 0.4304, 0.25], ["S", "8f", 0, 0.2579, 0.6024]]}}, "notes_on_the_results": {"notes": ["With a gap as narrow as this crystal's, r²SCAN can put the wrong valley lowest, as it does in Ge.", "Through its 8 S, Tl shares faces with 2 Tl, edges with 3 Cu and 10 Sc, and corners with 2 Tl, 2 Cu and 4 Sc. Through its 4 S, Cu shares edges with 3 Tl and 4 Sc, and corners with 2 Tl, 2 Cu (Cu–S–Cu 111°) and 2 Sc. Through its 6 S, Sc shares edges with 5 Tl, 2 Cu and 5 Sc, and corners with 2 Tl, 1 Cu and 3 Sc (Sc–S–Sc 144 to 180°).", "The formation energy is relative to hcp Tl, fcc Cu, hcp Sc (ferromagnetic in r²SCAN, unlike the real metal; the moments lower that metal by about 40 meV per Sc atom) and orthorhombic S₈.", "No moments survive from a start with parallel spins.", "The band gap is indirect, from Γ to the zone-boundary point k = (0, 1, 0). The least direct gap lies at Γ. Here k is in the reciprocal axes of the conventional cell."]}, "run_times": {"relaxation_and_ground_state": ["The learned potential PET-MAD, first guess at the structure, which DFT may not use (16 atoms): 12 s on 4 vCPUs (Intel Xeon).", "Our DFT code, r²SCAN single point, 3 runs (16 atoms): from 16 s (48 k-points) to 39 s (40 k-points, spin-polarised) on 4 vCPUs (Intel Xeon), summing to 93 s.", "Our DFT code, r²SCAN relaxation, 2 runs (16 atoms): 10 s (180 k-points, 2 steps) and 24 s (80 k-points, 7 steps) on 16 vCPUs (Intel Xeon).", "Our DFT code, r²SCAN single point with band energies (16 atoms, 80 k-points, bands at 80 k-points): 18 s on 16 vCPUs (Intel Xeon).", "Our DFT code, r²SCAN single point with band energies (16 atoms, 80 k-points, bands at 8 k-points): 28 s on 4 vCPUs (Intel Xeon).", "Our DFT code, r²SCAN+SOC single point with band energies (16 atoms, 48 k-points, bands at 9 k-points): 20 s on 16 vCPUs (Intel Xeon).", "Together these used 28 vCPU-minutes."]}}